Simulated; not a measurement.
{"formula": "Zr2Br3Cl3", "space_group": "P-62m", "property": "effective masses", "method": {"name": "r²SCAN+rVV10 without spin–orbit coupling or phonons, as the bare bands' conductivity masses, averaged over each edge's carriers at 300 K", "program": "The DFT code and BoltzTraP2 26.3.1"}, "notes": ["A carrier's mass is the harmonic mean over directions.", "The distance to the next band is the least at one k-point, among the states within 0.1 eV of the edge.", "Values are capped at 50 mₑ. A heavier mass is only rough, and the interpolation's noise can make it far too light."], "caution": "Some of these results are doubtful; see the notes after them.", "structure": {"cell": {"a": 6.585, "c": 6.156}, "sites": [["Zr", "2e", 0, 0, 0.2638], ["Br", "3f", 0.3295, 0, 0], ["Cl", "3g", 0.6851, 0, 0.5]], "relaxed_in": "r²SCAN+rVV10", "starting_structure": "a calculated one from the Open Quantum Materials Database"}, "values": {"electron_mass_mₑ": 2.2, "electron_masses_by_direction_mₑ": {"in the ab plane": 1.8, "along c": 4.4}, "electron_density_of_states_mass_mₑ": 4.6, "effective_density_of_conduction_states_at_300_K_per_cm3": 2.5e+20, "conduction_bottom_at": "M", "distance_to_the_next_conduction_band_eV": 0.1, "hole_mass_mₑ": 0.26, "hole_masses_by_direction_mₑ": {"in the ab plane": "over 50", "along c": 0.088}, "hole_density_of_states_mass_mₑ": 4.2, "effective_density_of_valence_states_at_300_K_per_cm3": 2.2e+20, "valence_top_at": "L", "distance_to_the_next_valence_band_eV": "over 3"}, "ground_state": {"method": "r²SCAN+rVV10", "program": "dft", "energy_above_hull_meV_per_atom": 11, "magnetic_order": "none"}, "notes_on_the_results": {"notes": ["Holes, whose edge lies at L: 59 mₑ in the ab plane and 0.088 along c, with a harmonic mean of 0.26. Their density-of-states mass, with all bands and valleys, is 4.21 mₑ. At the edge's own wavevector, the next band lies 3.35 eV lower. Among the states within 0.1 eV of the edge, that vertical distance falls to about 3.14 eV.", "The gap of these bands, 0.41 eV, is well under HSE06's with spin–orbit coupling, 1.02, so a light band's mass is probably too light.", "The remaining notes are on the crystal's structure and ground state.", "In r²SCAN+rVV10, a gap as narrow as this crystal's is often half the real one, or less."], "on_the_method": {"known_error": "These bands' gap is far from HSE06's, which our tests don't cover, and a light band's mass can then be off by a factor of two or more."}}, "run_times": {"this_property": ["r²SCAN+rVV10 single point with band energies (8 atoms, 5×5×5 k-mesh, bands at 32 k-points): 14 s on 4 vCPUs (Intel Xeon).", "r²SCAN+rVV10 single point with band energies, 5 runs (8 atoms, 5×5×5 k-mesh): from 6 s (bands at 174 k-points) to 14 s (bands at 320 k-points) on 16 vCPUs (AMD EPYC), summing to 45 s.", "BoltzTraP2, band interpolation and Boltzmann transport (8 atoms, 6 bands, 653 irreducible k-points): 36 s on 4 vCPUs (AMD EPYC).", "Together these used 15 vCPU-minutes."]}}